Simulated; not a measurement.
{"formula": "Cu2SnTe3", "space_group": "Imm2", "property": "optical response and colour of a metal", "method": {"name": "r²SCAN+rVV10", "program": "dft", "known_error": "In our tests on 21 metals, its reflectance near 633 nm missed the measured one by 4 percentage points in the median, but by 19 to 28 in copper, TiN and AuAl₂, and in an earlier test by 38 in VN."}, "notes": ["The spectrum is that of independent particles, without local fields or spin–orbit coupling. The free electrons' damping isn't calculated, but taken as 0.1 eV. The transitions between bands are smeared by 0.1 eV, and their lifetimes, which would smooth peaks and dips, are left out.", "A reflectance is a flat surface's at normal incidence, and the colour is that of its mirror reflection in daylight. They and ε are means over polarisations. The film is free-standing and has that mean ε, and the sunlight is AM1.5G. The sphere is far smaller than the wavelength, and a value for a range is a mean over photon energy. The dip is the lowest clear local minimum from 390 to 750 nm, and its place is only rough.", "r²SCAN+rVV10 puts the filled d bands of Cu too high, so any transitions from them begin too low, in a true metal by some tenths of an eV.", "The remaining notes are on the crystal's structure and ground state.", "r²SCAN+rVV10 puts Cu's and Ag's filled d levels too high, so such a compound's gap is typically 0.6 to 1.1 eV too narrow, and can close."], "caution": "Some of these results are doubtful; see the notes after them.", "values": {"unscreened_plasma_energy_of_free_electrons_eV": null, "polarisation_of_plasmon_and_onset": "none, as they are those of the mean ε", "lowest_plasmon_eV": null, "interband_onset_eV": null, "reflectance_percent": {"450 nm": 39, "550 nm": 35, "633 nm": 31, "650 nm": 31}, "permittivity_at_633_nm": {"ε1": 9.2, "ε2": 6.9}, "dip_in_reflectance": {"wavelength_nm": 700, "reflectance_percent": 30}, "interband_ε2": {"0.5 eV": 8.1, "0.75 eV": 10, "1 eV": 12, "1.25 eV": 14, "1.5 eV": 10, "2 eV": 7.0, "3 eV": 10, "5 eV": 7.9}, "colour_CIELAB": {"L*": 65, "a*": -3, "b*": -5, "C*": 6}, "sunlight_absorbed_by_an_opaque_piece_percent": 63, "daylight_through_a_10_nm_film_percent": 43, "width_of_hyperbolic_range_eV": 0.0, "absorption_of_a_small_sphere_in_water_um2_per_um3": {"400 to 700 nm": 10, "700 to 1350 nm": 5.9}, "mean_interband_ε2_from_800_to_2500_nm": 11}, "structure": {"cell": {"a": 4.337, "b": 12.916, "c": 6.045}, "sites": [["Cu", "4d", 0, 0.3297, 0], ["Sn", "2a", 0, 0, 0.0269], ["Te", "2b", 0, 0.5, 0.2202], ["Te", "4d", 0, 0.1801, 0.2776]], "relaxed_in": "r²SCAN+rVV10", "starting_structure": "a calculated one from the Materials Project"}, "ground_state": {"method": "r²SCAN+rVV10", "program": "dft", "energy_above_hull_meV_per_atom": 18, "magnetic_order": "none"}, "notes_on_the_results": {"notes": ["In this method it is a semimetal, whose few free carriers depend on how the Fermi level is smeared. Their plasma energy comes out about 0.9 eV (1.1 along a, 0.7 along b and 0.8 along c), which is too rough to count as a value, and the plasmon gets none either.", "Up to 8 eV, the mean ε₂ of the transitions between bands has local peaks of 15 at 1.2 eV, 12 at 2.7 eV and 12 at 4.3 eV. It is already over 1 at 0.3 eV, the lowest energy that is looked at, so no onset is given.", "At 633 nm, by axis, ε is 6.2 + 4.0i along a, 11 + 10i along b and 10 + 6.3i along c. Depending on the polarisation, it reflects 23% along a, 38% along b and 32% along c, a contrast of 15 points.", "Between 0.5 and 5 eV, a small sphere of it in water absorbs with its most prominent peak at 1.60 eV, where its cross-section for each volume is 8.8 μm² per μm³ and ε is 4.9 + 9.6i for the polarisation that absorbs most. By 5 eV that cross-section has risen further, to 50. The sphere's plasmon needs ε₁ near −3.5 and a small ε₂.", "From 4.41 eV to 4.96 eV, ε₁ is negative for one polarisation and positive for another, and that is the widest of several such stretches. But to count as hyperbolic it has to be larger in size than ε₂ in both, and no such range is 0.05 eV wide. Within that stretch it comes nearest at 4.64 eV, where ε is −0.73 + 10i along a, −1.3 + 7.8i along b and 1.2 + 7.2i along c."]}, "run_times": {"this_property": ["r²SCAN+rVV10 single point with independent-particle optics (6 atoms, 360 k-points, 47 empty bands): 15 min on 4 vCPUs (AMD EPYC)."]}}